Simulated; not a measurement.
{"formula": "Sc2O2S", "space_group": "P6_3/mmc", "property": "pair of antisites", "of": {"defect": "O and S on each other's sites", "charge": 0}, "method": {"name": "r²SCAN supercell, relaxed in a fixed cell", "program": "dft", "known_error": "It wasn't checked against measurement; in our tests larger cells changed it by up to 0.52 eV, and may change it by more where the two atoms aren't neighbours or leave their sites."}, "notes": ["Two nearby atoms of unlike elements, from among O and S, were exchanged in a supercell of 90 atoms that repeats every 10.6 Å, and all atoms were relaxed in the fixed cell.", "Only the neutral defect was calculated, though in a crystal with a gap a charged one may cost less.", "The remaining notes are on the crystal's structure and ground state.", "The gap in r²SCAN is typically 20 to 30% too narrow, by our tests."], "caution": "Some of these results are doubtful; see the notes after them.", "structure": {"cell": {"a": 3.528, "c": 12.543}, "sites": [["Sc", "4f", "1/3", "2/3", 0.1065], ["O", "4f", "1/3", "2/3", 0.5652], ["S", "2b", 0, 0, 0.25]], "relaxed_in": "r²SCAN", "starting_structure": "a measured one from the Crystallography Open Database"}, "values": {"energy_to_exchange_two_nearby_atoms_eV": 3.56}, "ground_state": {"method": "r²SCAN", "program": "dft", "energy_above_hull_meV_per_atom": 0, "magnetic_order": "none"}, "notes_on_the_results": {"notes": ["The pair is O–S (3.09 Å), whose exchange takes 3.56 eV.", "The mean distance to the atoms that were nearest to each site goes from 2.11 to 2.39 Å with S on O's site (4 Sc, which end at 2.32 to 2.49 Å) and from 2.72 to 2.79 Å with O on S's site (6 Sc, which end at 2.08 to 3.54 Å). Those atoms are each site's nearest before the swap, and needn't be so afterwards. The distances that shorten by 0.4 Å or more, to under 3.6 Å, are 3 O–Sc from 2.72 to 2.09 Å and 3 O–O from 3.09 to 2.62 Å. One O atom moves by 0.9 Å.", "The crystal's gap in r²SCAN is 2.36 eV, and the swap leaves no level deep in it, and no free electrons or holes.", "A learned potential (PET-OMat) gave DFT its first guess, and found no other low minimum by pushing the atoms around this pair, leaving aside any in which it goes back. The relaxation kept any symmetry that the pair has, which may be all that stops its atoms from going back."]}, "run_times": {"this_property": ["The learned potential PET-OMat, relaxations of a supercell with an antisite pair (90 atoms, 1 defect position): 54 s on 16 vCPUs (AMD EPYC).", "r²SCAN relaxation in a fixed cell, 2 runs (90 atoms, 2×2×2 k-mesh, 5 steps): 28 to 33 s each on 16 vCPUs (AMD EPYC).", "r²SCAN single point, 3 runs (90 atoms): from 40 s (2×2×2 k-mesh, spin-polarised) to 57 s (3×3×3 k-mesh) on 16 vCPUs (AMD EPYC), summing to 2.4 min.", "r²SCAN single point (10 atoms, 243 k-points): 6 s on 4 vCPUs (AMD EPYC).", "r²SCAN single point (10 atoms, 72 k-points): 5 s on 4 vCPUs (AMD EPYC).", "Together these used 69 vCPU-minutes.", "Its runs, timed or not, include those on the perfect crystal."]}}